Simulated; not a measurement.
{"formula": "Fe2SnCl8", "space_group": "C2/m", "property": "Bader charges", "method": {"name": "r²SCAN+U+rVV10 (U = 2.5 eV on Fe), with Bader's analysis of the density", "program": "our DFT code", "known_error": "In our tests on over 100 crystals, our DFT code's and VASP's mean charges of an element differed by 0.01 e in the median, and by about 0.3 e at most, in perchlorates, where our DFT code's match a calculation with all the electrons."}, "notes": ["Sites are numbered by element in the order of the structure's list, and are given only where an element's atoms differ by 0.05 e or more.", "A Bader charge is not an oxidation state: in a salt it's usually smaller, and in an alloy it also counts how the atoms share the space.", "Our own script averages the atoms' charges, and gives any maximum of the density on a bond between two like atoms of a non-metal or metalloid to those atoms.", "The values leave out spin–orbit coupling.", "The remaining notes are on the crystal's structure and ground state.", "A non-collinear magnetic order, of which none was calculated, may be lower.", "In our tests on five chlorides and bromides, the gap in r²SCAN with a U was up to 1.5 eV too narrow.", "r²SCAN+U+rVV10 can choose the wrong magnetic order, or give one to a crystal that really has none."], "caution": "The crystal's structure or ground state is in some doubt; see the notes after the results.", "structure": {"cell": {"a": 12.748, "b": 7.377, "c": 6.671, "beta": 101.9}, "sites": [["Fe", "4i", 0.1995, 0, 0.666], ["Sn", "2a", 0, 0, 0], ["Cl", "4i", 0.1771, 0, 0.3249], ["Cl", "4i", 0.3708, 0, 0.781], ["Cl", "8j", 0.1115, 0.2301, 0.7736]], "relaxed_in": "r²SCAN+U+rVV10 (U = 2.5 eV on Fe)", "starting_structure": "a calculated one from the Alexandria database"}, "values": {"mean_charges_e": {"Fe": 1.59, "Sn": 1.41, "Cl": -0.57}, "charges_of_unlike_sites_e": {"Cl1": -0.61, "Cl2": -0.55, "Cl3": -0.57}, "mean_basin_volumes_Å3": {"Fe": 11.3, "Sn": 21.9, "Cl": 32.4}}, "ground_state": {"method": "r²SCAN+U+rVV10", "program": "our DFT code", "energy_above_hull_meV_per_atom": 145, "magnetic_order": "antiferromagnetic"}, "notes_on_the_results": {"notes": ["The remaining notes are on the crystal's structure and ground state.", "The crystal's relaxation moved far from the starting structure."]}, "run_times": {"this_property": ["Our DFT code, r²SCAN+U+rVV10 single point with Bader charges (11 atoms, 135 k-points, spin-polarised): 77 s on 16 vCPUs (Intel Xeon)."]}}